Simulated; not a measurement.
{"material": "rutile TiO₂ with 1 Lu for Ti and 1 Ta for Ti in 16 formula units, in the lowest arrangement found, stress-free", "wanted": "its permittivity, soft modes and gap, as a capacitor's dielectric", "series": ["rutile TiO₂ with 1 M for Ti and 1 Ta for Ti in 16 formula units, in the lowest arrangement found, stress-free: M changes", "rutile TiO₂ with n times 1 Lu for Ti and 1 Ta for Ti, in the lowest arrangement found, stress-free: the share changes", "rutile TiO₂ with 1 Lu for Ti in 16 formula units, made neutral, in the lowest arrangement found, stress-free: what makes it neutral changes", "rutile TiO₂ with 1 Lu for Ti and 1 M for Ti in 16 formula units, in the lowest arrangement found, stress-free: M changes"], "method": "Plane-wave PAW DFT in VASP 6.6.1 (a patched build, r10), at 0 K and without spin, in a neutral periodic cell, Ti₁₄LuTaO₃₂. It has a cutoff of 600 eV, mostly the GW potentials, a correction for Pulay stress, and 8 k-points, moved a quarter of a step off Γ. The 4f shell of Lu is held in the core. The learned potential PET-MAD relaxed all 6 distinct arrangements of the added and missing atoms. It then searched for distortions from 190 shaken starts, and PBEsol relaxed its lowest 6 minima and went on from the lowest. The arrangements had two searches, of which the second and longer favoured symmetric ones, and replaced the first only if PBEsol put it 3 meV per formula unit lower. Each functional relaxed the atoms and the lattice itself, and went on downhill wherever a vibration at Γ was unstable, alone or with a strain, whose stiffness was taken from the learned potential. So only distortions with this cell's period were tried. Force constants are by central differences: along all 141 directions in PBEsol, and along the soft and polar ones (25 in r²SCAN+rVV10 and 29 in the LDA) in the others, with PBEsol's between the rest. Optical permittivities and Born charges are by perturbation theory, which VASP doesn't have for meta-GGAs. So each permittivity that is labelled r²SCAN+rVV10 has that functional's structure and forces, but PBEsol's optical part and Born charges on that structure. For fields of 1 MV/cm, the atoms are relaxed at fixed strain under the field's forces on their zero-field Born charges, with the symmetry that the field leaves. Gaps are on a finer mesh through Γ. A hybrid's is for the r²SCAN+rVV10 structure, as PBEsol's gap there plus the hybrid's change from it on a coarse mesh. The dielectric-dependent hybrid is PBE0 with its share of exact exchange set to 1 over PBEsol's mean optical permittivity there.", "definitions": "Permittivities are relative and at fixed strain, for one domain with classical ions at 0 K, and have no part from moving walls, hopping defects or carriers. a, b and c are the conventional axes of the ideal rutile structure, as this cell deforms them. Where it shears them, values along a, b and c are along the three perpendicular directions that lie nearest to them. A mean is a third of the trace. A numerical range is for every force constant being 0.1 eV/Å² stiffer or softer, and a permittivity is given as over a value where a direction that carries a dipole is too flat to resolve. The permittivity between two fields is the change in electric displacement over the change in field, each applied to the relaxed cell. An axis's soft mode is the lowest transverse vibration that gives at least a tenth of the ions' permittivity along it, or else the one that gives most. Where several give about a tenth, a slight change in the forces can change which that is. A negative frequency is an imaginary one. A polar distortion is one that allows a polarisation which the ions on their ideal sites wouldn't, and may be only a dopant's off-centring. Shifts are from the nearest ideal sites, less the anions' mean shift. Their polarisation has no part from the electrons, and includes that of the atoms that move around a dopant or vacancy, which isn't ferroelectricity. Space groups hold within 0.012 Å, and coordinations are Hoppe's effective ones. A cell's framework is the bonds of the cations on Ti's sites, up to 1.3 times each one's mean length. The cell counts as its phase while it keeps most of the ideal framework's bonds, gains few others, and keeps roughly its shape, so it may be tilted, distorted, or rebuilt around a dopant.", "known_errors": ["Against measurements, where the first method is judged by marks that were set beforehand. In these checks alone, a cell with any polar distortion counts as having a 1/ε of 0, since none of the measured crystals is ferroelectric.", "1/ε of rutile, anatase, SnO₂ and GeO₂ at room temperature, in r²SCAN+rVV10, PBEsol and the LDA: 7 values are off by a mean 27%, 31% and 21%, or with signs −23%, −31% and −19% (mark 20%). That misses.", "1/ε of rutile, titanates and BaZrO₃ under 50 K, in r²SCAN+rVV10, PBEsol and the LDA: 6 values are off by a mean 32%, 49% and 31%, or with signs −27%, −49% and −2.7% (mark 20%). That misses.", "1/ε between undoped oxides or their axes, in r²SCAN+rVV10, PBEsol and the LDA: 20 changes are off by 23%, 24% and 26% of their mean size (mark 50%); the sign is right in 20, 20 and 20 of 20 (mark 80%). That passes. Scored again afterwards, with each polar cell's own permittivity: 20 changes are off by 24%, 26% and 26% of their mean size; the sign is right in 20, 19 and 20 of 20.", "1/ε with doping or alloying, in rutile, perovskites and MgO, where Al in rutile has only a sign, in r²SCAN+rVV10, PBEsol and the LDA: 7 changes are off by 132%, 122% and 136% of their mean size (mark 50%); the sign is right in 8, 5 and 7 of 10 (mark 80%). That misses. Scored again afterwards, with each polar cell's own permittivity: 7 changes are off by 62%, 72% and 63% of their mean size; the sign is right in 8, 6 and 7 of 10.", "SrTiO₃'s permittivity between ±1 MV/cm at room temperature, from a fit that is probably extrapolated, and which of two directions in rutile a field lowers more, in r²SCAN+rVV10, PBEsol and the LDA: 1 value is off by 39%, 54% and 17%, or with signs 39%, 54% and 17% (mark 30%); the sign is right in 1, 1 and 1 of 1 (mark 100%). That misses.", "Undoped oxides' soft modes at room temperature, in r²SCAN+rVV10, PBEsol and the LDA: 11 values are off by a mean 17%, 27% and 15%, or with signs −14%, −27% and −9% (mark 15%). That misses.", "Undoped oxides' lattice constants at room temperature, in r²SCAN+rVV10, PBEsol and the LDA: 12 values are off by a mean 0.2%, 0.3% and 1.2%, or with signs −0.2%, −0.3% and −1.2% (mark 0.5%). That passes.", "Undoped oxides' optical permittivity, which for the first method is PBEsol's on its structure, in r²SCAN+rVV10, PBEsol and the LDA: 7 values are off by a mean 15%, 16% and 15%, or with signs 15%, 16% and 15% (mark 10%). That misses.", "Undoped oxides' gaps, mostly optical ones, in HSE06, the dielectric-dependent hybrid, r²SCAN+rVV10, PBEsol and the LDA: 18 values are off by a mean 8%, 6%, 29%, 42% and 40%, or with signs −2.6%, 3.0%, −29%, −42% and −40% (mark 10%); 11 changes are off by 38%, 20%, 38%, 48% and 43% of their mean size (mark 50%); the sign is right in 10, 11, 10, 9 and 10 of 11 (mark 80%). That passes.", "Undoped rutile TiO₂ is much too soft here. Its permittivity in r²SCAN+rVV10 is about 270 along a and 440 along c, against a measured 90 and 167 at room temperature, and 115 and 251 at 4 K (Samara and Peercy). So it probably turns polar too readily with strain or dopants. In PBEsol even the stress-free crystal distorts, by its vibration at (½, ½, ¼), which the real one doesn't.", "A ferroelectric cell's permittivity is that of one frozen domain. So a dopant or strain that makes it more polar can lower it here, and yet raise it at room temperature, by bringing the Curie point nearer. No such permittivity has a check against measurements.", "A finer k-mesh moved a soft mode's force constant by up to 0.1 eV/Å² in rutile, anatase and SrTiO₃, which is about 3% of a permittivity of 100, and 30% of one of 1,000. Equivalent axes can differ by as much. Four cases were repeated whole on finer meshes, which moved their gaps by under 1%.", "In the first 63 repeats in Quantum ESPRESSO, with other potentials, PBEsol's 1/ε differed by a median 3%. Soft crystals differed more: KTaO₃'s permittivity was about 330 here and 2,500 there, and BaO's 109 and 75.", "A doped cell is one arrangement, and not an average over them. So the arrangement, and the cell's shape, can decide the sign of a change, and of a trend with the share.", "The learned potential slightly favours polar forms. Of the first 135 cells that were searched again from another seed, two ended lower, by 1 and 4 meV per formula unit. "], "doubts": ["Some of these results are doubtful; see the notes after them."], "principal_static_permittivities": {"PBEsol": [197, 222, 325], "LDA": [214, 328, 1180]}, "its_share_of_the_ions'_permittivity": {"PBEsol": [0.2, 0.2, 0.12], "LDA": [0.24, 0.24, 0.84]}, "the_cell's_lowest_and_highest_optical_vibration_per_cm": {"PBEsol": [42, 822]}, "gap_eV": {"PBEsol": 1.9, "LDA": 1.79, "HSE06": 3.37, "dielectric-dependent hybrid": 3.06}, "dielectric-dependent_hybrid's_share_of_exact_exchange": 0.136, "space_group": {"r²SCAN+rVV10": "Cm, whose arrangement is itself polar", "PBEsol": "Cm, whose arrangement is itself polar", "LDA": "Cm, whose arrangement is itself polar"}, "a_b_c_A": {"PBEsol": [4.626, 4.626, 2.979], "LDA": [4.583, 4.583, 2.954]}, "angles_deg": {"PBEsol": [90.0, 90.0, 90.3], "LDA": [90.0, 90.0, 90.3]}, "volume_per_formula_unit_A3": {"PBEsol": 31.87, "LDA": 31.03}, "polarisation_of_the_ions'_shifts_by_formal_charges_uC_per_cm2": {"PBEsol": 12.0, "LDA": 1.2}, "changes": {"from": "rutile TiO₂, stress-free", "the gap, in eV": {"PBEsol": 0.03, "LDA": -0.05, "HSE06": -0.03, "dielectric-dependent hybrid": 0.06, "methods_agree_on_the_sign": "no"}}, "notes_on_the_results": {"doubts": ["In r²SCAN+rVV10 a vibration that carries a dipole is so soft that the static permittivity along b (the most polarisable axis in PBEsol) is uncertain by more than 20%.", "The functionals differ more than twofold on the polarisation of its ions' shifts, so their static permittivities are for different states.", "In r²SCAN+rVV10 and the LDA the cell is polar, so its permittivity may be a frozen ferroelectric's, and far from that at room temperature."]}, "run_times": ["a search with the learned potential PET-MAD, 3 runs (48 atoms): 138 to 399 s each on 16 vCPUs (AMD EPYC, Intel Xeon).", "a search with the learned potential PET-MAD, 3 runs (48 atoms): 213 to 369 s each on 32 vCPUs (AMD EPYC).", "PBEsol relaxation in VASP, 23 runs (48 atoms): 176 to 1,264 s each on 32 vCPUs (AMD EPYC, Intel Xeon).", "PBEsol forces on displaced atoms in VASP, 21 runs (48 atoms): 1,321 to 3,657 s each on 32 vCPUs (AMD EPYC, Intel Xeon).", "r²SCAN+rVV10 relaxation in VASP, 5 runs (48 atoms): 566 to 5,027 s each on 32 vCPUs (AMD EPYC, Intel Xeon).", "PBEsol permittivity and Born charges by perturbation theory in VASP, 3 runs (48 atoms): 2,631 to 4,525 s each on 32 vCPUs (AMD EPYC, Intel Xeon).", "r²SCAN+rVV10 forces on displaced atoms in VASP, 13 runs (48 atoms): 933 to 2,132 s each on 32 vCPUs (AMD EPYC, Intel Xeon).", "r²SCAN+rVV10 relaxation under constant forces in VASP, 6 runs (48 atoms): 1,267 to 2,930 s each on 32 vCPUs (AMD EPYC, Intel Xeon).", "r²SCAN+rVV10 levels on a fine mesh in VASP (48 atoms): 1,241 s on 32 vCPUs (Intel Xeon).", "PBEsol relaxation under constant forces in VASP, 4 runs (48 atoms): 552 to 1,239 s each on 32 vCPUs (AMD EPYC, Intel Xeon).", "PBEsol levels on a fine mesh in VASP, 4 runs (48 atoms): 576 to 992 s each on 32 vCPUs (AMD EPYC, Intel Xeon).", "LDA relaxation in VASP, 4 runs (48 atoms): 284 to 1,351 s each on 32 vCPUs (AMD EPYC, Intel Xeon).", "LDA forces on displaced atoms in VASP, 6 runs (48 atoms): 873 to 2,118 s each on 32 vCPUs (AMD EPYC, Intel Xeon).", "LDA permittivity and Born charges by perturbation theory in VASP (48 atoms): 2,620 s on 32 vCPUs (AMD EPYC).", "LDA relaxation under constant forces in VASP, 3 runs (48 atoms): 423 to 1,321 s each on 32 vCPUs (AMD EPYC).", "LDA levels on a fine mesh in VASP (48 atoms): 629 s on 32 vCPUs (Intel Xeon).", "HSE06 single point in VASP, 3 runs (48 atoms): 4,446 to 8,187 s each on 32 vCPUs (AMD EPYC, Intel Xeon).", "dielectric-dependent hybrid single point in VASP (48 atoms): 2,562 s on 32 vCPUs (AMD EPYC)."]}